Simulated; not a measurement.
{"formula": "La4Au3Sb8", "space_group": "P-4m2", "property": "Mössbauer parameters", "of": {"nucleus": "121Sb"}, "method": {"name": "r²SCAN+rVV10", "program": "dft", "known_error": "In our tests its isomer shifts missed 16 measured ones by 0.5 mm/s on average, and its quadrupole couplings missed 83 measured ones of various elements, three of them Sb's, by 10% in the median."}, "notes": ["The parameters are for atoms at rest. Velocities are for the γ ray of 37.13 keV. The coupling is eQVzz, for the ground level's tabulated quadrupole moment Q of −543 mb (Stone, IAEA, INDC(NDS)-0833, 2021). A site's number counts its element's sites in the structure's order.", "The isomer shift is against InSb, from the density at the nucleus by a straight line that is fitted to the measured shifts of 16 sites. In our tests that line put InSb itself at +0.47 mm/s, and not at zero. How well it ranks similar crystals hasn't been tested.", "Spin–orbit coupling is left out, which can move the gradients at and beside Au and Sb. In our tests it moved some heavy elements' by next to nothing, and Bi's in Bi₂Se₃ by over half."], "caution": "Some of these results are doubtful; see the notes after them.", "structure": {"cell": {"a": 4.458, "c": 20.639}, "sites": [["La", "2g", 0, 0.5, 0.1293], ["La", "2g", 0, 0.5, 0.6179], ["Au", "1a", 0, 0, 0], ["Au", "1b", 0.5, 0.5, 0], ["Au", "1c", 0.5, 0.5, 0.5], ["Sb", "2e", 0, 0, 0.2548], ["Sb", "2f", 0.5, 0.5, 0.2559], ["Sb", "2g", 0, 0.5, 0.4266], ["Sb", "2g", 0, 0.5, 0.914]], "relaxed_in": "r²SCAN+rVV10", "starting_structure": "a calculated one from the Alexandria database"}, "values": {"sites": {"Sb1": {"isomer_shift_mm_per_s": -1.21, "quadrupole_coupling_mm_per_s": 18.73, "Vzz_1e21_V_per_m2": -42.7, "asymmetry": 0.0, "Vzz_axis": "along c"}, "Sb2": {"isomer_shift_mm_per_s": -1.31, "quadrupole_coupling_mm_per_s": 18.36, "Vzz_1e21_V_per_m2": -41.9, "asymmetry": 0.01, "Vzz_axis": "along c"}, "Sb3": {"isomer_shift_mm_per_s": 0.51, "quadrupole_coupling_mm_per_s": 9.05, "Vzz_1e21_V_per_m2": -20.7, "asymmetry": 0.77, "Vzz_axis": "at right angles to c"}, "Sb4": {"isomer_shift_mm_per_s": 0.4, "quadrupole_coupling_mm_per_s": -5.37, "Vzz_1e21_V_per_m2": 12.3, "asymmetry": 0.0, "Vzz_axis": "along c"}}, "mean_isomer_shift_mm_per_s": -0.4}, "ground_state": {"method": "r²SCAN+rVV10", "program": "dft", "energy_above_hull_meV_per_atom": 26, "magnetic_order": "none"}, "notes_on_the_results": {"notes": ["At Sb4, a coarser mesh of k-points changes the quadrupole coupling by 0.28 mm/s.", "By Löwdin's projections, Sb1's valence shell holds 1.68 s and 3.38 p electrons, of which the p orbital along the axis of Vzz holds 1.40 electrons, and the two across it 0.99 each on average; Sb2's valence shell holds 1.69 s and 3.36 p electrons, of which the p orbital along the axis of Vzz holds 1.39 electrons, and the two across it 0.99 each on average; Sb3's valence shell holds 1.61 s and 3.69 p electrons, of which the p orbital along the axis of Vzz holds 1.31 electrons, and the two across it 1.19 each on average. These counts move charge from anions to cations, so they compare only between sites with like neighbours, and to about 0.03 electron. In our tests such counts followed large changes of a gradient, but not always those of about 10%. In a few test crystals an s electron was worth about −19 mm/s of shift, and a p electron +1."]}, "run_times": {"this_property": ["r²SCAN+rVV10 single point with electric field gradients, 2 runs (15 atoms): 31 s (256 k-points) and 55 s (484 k-points) on 16 vCPUs (Intel Xeon).", "r²SCAN+rVV10 single point (15 atoms, 256 k-points): 39 s on 16 vCPUs (Intel Xeon).", "Together these used 33 vCPU-minutes."]}}